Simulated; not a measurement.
{"material": "K₀.₅Na₀.₅Ta₀.₂₅Nb₀.₇₅O₃/NaTaO₃ on KNbO₃(001)", "family": "junctions of perovskite oxides", "design": {"substrate": "KNbO3", "face": "001", "first": "K0.5Na0.5Ta0.25Nb0.75O3", "second": "NaTaO3"}, "junction": "K₀.₅Na₀.₅Ta₀.₂₅Nb₀.₇₅O₃/NaTaO₃ on KNbO₃(001)", "structure": "perovskite", "substrate": "KNbO₃", "face": "(001)", "method": {"program": "dft", "version": "0.2.0 for most permittivities and relaxations of superlattices", "settings": "PAW at 520 eV. Each layer is relaxed in r²SCAN as a strained bulk crystal. Its band edges are those of a dielectric-dependent hybrid, which is PBE0 with its share of exact exchange set once to the inverse of the layer's electronic permittivity in r²SCAN. r²SCAN adds the shifts from a finer k-mesh and from spin–orbit coupling. The potentials at the atoms of an r²SCAN superlattice line up the two layers, whose middles are held while the interfaces relax, and the barriers are the mean of its two interfaces'."}, "check_against_measurements": {"summary": "The barrier for holes was compared with five measured junctions (Schafranek et al., 2011; Treske et al., 2015; Baniecki et al., 2017; Kim et al., 2019; Hoffmann et al., 2026), which are too few for a verdict. Two of the five are photoemission values that their authors think 0.3 and 0.4 eV too small, and two more junctions were left out since laboratories disagree. Its mean error was 0.58 eV in a value, more than the measured values' mean size of 0.34 eV, and 0.43 eV in a change between two junctions, which beats predicting no change (0.73 eV) only through one of the five. Two barriers calculated as 1.1 eV were measured as 0.16 and 0.30 eV, and one calculated as −0.54 eV as 0.15 eV. HSE06, which hadn't been chosen beforehand, did better on the same five, with 0.37 eV in a value and 0.16 eV in a change. The barrier for electrons did worse than predicting no change, with a mean error of 1.2 eV on six junctions, whose values were derived from valence offsets and gaps, or from tunnelling fits that their authors call underestimates (Kim et al., 2017 and 2019; Cho et al., 2021). Alloys and the gaps are unchecked.", "properties": {"barrier for holes": {"bar": "missed, with too few cases, an error in a change of 0.43 eV, against a bar of 0.35 and 0.73 for predicting no change, and an error in a value of 0.58 eV, against a bar of 0.17", "least_change_taken_as_resolved": "0.75 eV"}}, "failed": {"barrier for electrons": "an error in a change of 0.83 eV, against a bar of 0.13 and 0.27 for predicting no change"}}, "warnings": "An alloy is one small ordered cell, the interfaces are undoped, and the atoms don't vibrate. Whether a layer could be grown, or would relax its strain, separate or take another structure, is untested. Each bulk layer keeps a centre of inversion, so a ferroelectric is calculated unpolarised. The superlattice's free planes can polarise. In five junctions with a titanate, barring their moves in the plane changed the r²SCAN line-up by up to 0.05 eV. Relaxed in the DFT code's r²SCAN, eleven alloys' lattice constants lay from 0.1% below to 0.8% above the interpolated ones, so an alloy's strains can be out by that much. Two B cations in equal amounts are in rock-salt order, whose gap may be far from a random alloy's. The layers share an AO plane at one interface and a BO₂ plane at the other, and the barriers are the mean of the two. Those planes leave no charge even where the cations' valences differ, so any electron gas is left out.", "definitions": "The barrier for electrons is the second layer's conduction edge less the first's, and that for holes is the first's valence edge less the second's. Of the four methods, the last is the result, and the only one that the check against measurements speaks of. The substrate only sets the lattice in the plane. Strain is positive under tension, against a lattice that in an alloy is interpolated linearly between calculated ones.", "barriers_from_the_first_layer_into_the_second_eV": {"r²SCAN": {"electrons": 0.74, "holes": 0.053}, "HSE06": {"electrons": 0.823, "holes": 0.038}, "dielectric-dependent hybrid": {"electrons": 0.879, "holes": 0.184}, "that hybrid with spin–orbit coupling": {"electrons": 0.779, "holes": 0.192}}, "calculated_alignment": "straddling (type I)", "layers": [{"material": "K₀.₅Na₀.₅Ta₀.₂₅Nb₀.₇₅O₃", "is_an_ordered_model_of_an_alloy": true, "strains_along_the_cell_vectors_in_the_plane_percent": [1.47, 1.47], "principal_strains_in_the_plane_percent": [1.47, 1.47], "strain_along_the_growth_percent": 0.57, "mean_bonds_A": {"Ta–O": 1.991, "Nb–O": 1.993}, "mean_B_O_B_angles_degrees": {"in the plane": 179.0, "across the plane": 179.9}, "electronic_permittivity_r2scan": 5.41, "share_of_exact_exchange": 0.185, "orbitals_of_the_edges_r2scan": {"valence": {"O 2p": 1.0}, "conduction": {"Ta 5d": 0.012, "Nb 4d": 0.987}}, "gap_eV": {"r²SCAN": 2.015, "HSE06": 2.903, "dielectric-dependent hybrid": 3.098, "that hybrid with spin–orbit coupling": 3.078}, "structure_before_relaxing_A": {"symbols": ["O", "O", "O", "O", "O", "O", "O", "O", "O", "O", "O", "O", "Ta", "Nb", "Nb", "Nb", "K", "Na", "K", "Na"], "cell": [[5.652, 0.0, 0.0], [0.0, 5.652, 0.0], [0.0, 0.0, 7.809223]], "positions": [[1.2717, 1.5543, -0.19521], [4.0977, 1.2717, 0.19521], [1.5543, 4.3803, -0.19521], [4.3803, 4.0977, 0.19521], [0.28263, 0.0, 1.952306], [2.54337, 2.826, 1.952306], [1.2717, 1.5543, 4.099821], [4.0977, 1.2717, 3.709401], [1.5543, 4.3803, 4.099821], [4.3803, 4.0977, 3.709401], [-0.28263, 0.0, 5.856917], [3.10863, 2.826, 5.856917], [0.0, 0.0, 0.0], [2.826, 2.826, 0.0], [0.0, 0.0, 3.904611], [2.826, 2.826, 3.904611], [2.826, 0.0, 1.952306], [0.0, 2.826, 1.952306], [2.826, 0.0, 5.856917], [0.0, 2.826, 5.856917]]}, "structure_after_relaxing_A": {"symbols": ["O", "O", "O", "O", "O", "O", "O", "O", "O", "O", "O", "O", "Ta", "Nb", "Nb", "Nb", "K", "Na", "K", "Na"], "cell": [[5.652, 0.0, 0.0], [0.0, 5.652, 0.0], [-0.000239, 0.000221, 7.922836]], "positions": [[1.400047, 1.423174, 7.920962], [4.252956, 1.424196, -0.000758], [1.398805, 4.228025, 7.923595], [4.251714, 4.229047, 0.001874], [0.000617, 0.002343, 1.980435], [2.825043, 2.824627, 1.980214], [1.401569, 1.424701, 3.963296], [4.252426, 1.426866, 3.962143], [1.399335, 4.225355, 3.960693], [4.250191, 4.227521, 3.95954], [5.651144, -0.002122, 5.942401], [2.826717, 2.827594, 5.942622], [-0.0, -0.0, -0.0], [2.826, 2.826, -0.0], [-0.00012, 0.000111, 3.961418], [2.82588, 2.826111, 3.961418], [2.825846, -0.000276, 1.983864], [0.000564, 2.825628, 1.98567], [2.825915, 0.000497, 5.938972], [-0.000803, 2.826593, 5.937167]]}}, {"material": "NaTaO₃", "is_an_ordered_model_of_an_alloy": false, "strains_along_the_cell_vectors_in_the_plane_percent": [2.95, 2.95], "principal_strains_in_the_plane_percent": [2.95, 2.95], "strain_along_the_growth_percent": -0.47, "mean_bonds_A": {"Ta–O": 1.999}, "mean_B_O_B_angles_degrees": {"in the plane": 165.5, "across the plane": 158.3}, "electronic_permittivity_r2scan": 4.77, "share_of_exact_exchange": 0.21, "orbitals_of_the_edges_r2scan": {"valence": {"O 2p": 0.999}, "conduction": {"O 2p": 0.023, "Ta 5d": 0.974}}, "gap_eV": {"r²SCAN": 2.808, "HSE06": 3.763, "dielectric-dependent hybrid": 4.162, "that hybrid with spin–orbit coupling": 4.049}, "structure_before_relaxing_A": {"symbols": ["O", "O", "O", "O", "O", "O", "O", "O", "O", "O", "O", "O", "Ta", "Ta", "Ta", "Ta", "Na", "Na", "Na", "Na"], "cell": [[5.652, 0.0, 0.0], [0.0, 5.652, 0.0], [0.0, 0.0, 7.630686]], "positions": [[1.2717, 1.5543, -0.190743], [4.0977, 1.2717, 0.190743], [1.5543, 4.3803, -0.190743], [4.3803, 4.0977, 0.190743], [0.282635, 0.0, 1.907671], [2.543365, 2.826, 1.907671], [1.2717, 1.5543, 4.006086], [4.0977, 1.2717, 3.6246], [1.5543, 4.3803, 4.006086], [4.3803, 4.0977, 3.6246], [-0.282635, 0.0, 5.723014], [3.108635, 2.826, 5.723014], [0.0, 0.0, 0.0], [2.826, 2.826, 0.0], [0.0, 0.0, 3.815343], [2.826, 2.826, 3.815343], [2.826, 0.0, 1.907671], [0.0, 2.826, 1.907671], [2.826, 0.0, 5.723014], [0.0, 2.826, 5.723014]]}, "structure_after_relaxing_A": {"symbols": ["O", "O", "O", "O", "O", "O", "O", "O", "O", "O", "O", "O", "Ta", "Ta", "Ta", "Ta", "Na", "Na", "Na", "Na"], "cell": [[5.652, 0.0, 0.0], [0.0, 5.652, 0.0], [0.0, 0.0, 7.728387]], "positions": [[1.412962, 1.413075, 7.474499], [4.238962, 1.412925, 0.253888], [1.413038, 4.239075, 7.474499], [4.239038, 4.238925, 0.253888], [0.370331, -0.000149, 1.932097], [2.455669, 2.825851, 1.932097], [1.412962, 1.413075, 4.118081], [4.238962, 1.412925, 3.610306], [1.413038, 4.239075, 4.118081], [4.239038, 4.238925, 3.610306], [5.281669, 0.000149, 5.79629], [3.196331, 2.826149, 5.79629], [0.0, 0.0, 0.0], [2.826, 2.826, 0.0], [0.0, 0.0, 3.864193], [2.826, 2.826, 3.864193], [2.862156, 0.00031, 1.932097], [-0.036156, 2.82631, 1.932097], [2.789844, -0.00031, 5.79629], [0.036156, 2.82569, 5.79629]]}}], "superlattice": {"thicknesses_A": {"K₀.₅Na₀.₅Ta₀.₂₅Nb₀.₇₅O₃": 21.8, "NaTaO₃": 25.1}, "atoms_held": [1, 3, 6, 8, 11, 14, 17, 20, 23, 26, 29, 31, 34, 36, 39, 42, 45, 48, 51, 53, 56, 59, 63, 66, 70, 73, 76, 79, 82, 85, 89, 92, 95, 98, 102, 105, 108, 111, 115, 118], "structure_before_relaxing_A": {"symbols": ["O", "O", "O", "O", "O", "O", "O", "O", "O", "O", "O", "O", "O", "O", "O", "O", "O", "O", "O", "O", "O", "O", "O", "O", "O", "O", "O", "O", "O", "O", "O", "O", "O", "Ta", "Ta", "Ta", "Nb", "Nb", "Nb", "Nb", "Nb", "Nb", "Nb", "Nb", "K", "K", "K", "Na", "Na", "Na", "K", "K", "Na", "Na", "Na", "O", "O", "O", "O", "O", "O", "O", "O", "O", "O", "O", "O", "O", "O", "O", "O", "O", "O", "O", "O", "O", "O", "O", "O", "O", "O", "O", "O", "O", "O", "O", "O", "O", "O", "O", "O", "O", "O", "O", "Ta", "Ta", "Ta", "Ta", "Ta", "Ta", "Ta", "Ta", "Ta", "Ta", "Ta", "Ta", "Ta", "Na", "Na", "Na", "Na", "Na", "Na", "Na", "Na", "Na", "Na", "Na", "Na", "Na"], "cell": [[5.652, 0.0, 0.0], [0.0, 5.652, 0.0], [-0.000657, 0.000608, 46.905057]], "positions": [[1.399629, 1.423561, 46.903183], [1.400047, 1.423174, 7.920962], [1.399808, 1.423395, 15.843798], [4.252717, 1.424417, 7.922078], [4.252478, 1.424638, 15.844914], [1.399044, 4.227804, 0.000759], [1.398805, 4.228025, 7.923595], [1.398566, 4.228246, 15.846431], [4.251475, 4.229268, 7.92471], [4.251236, 4.229489, 15.847546], [0.000617, 0.002343, 1.980435], [0.000378, 0.002564, 9.903271], [0.000139, 0.002785, 17.826107], [2.825043, 2.824627, 1.980214], [2.824804, 2.824848, 9.90305], [2.824565, 2.825069, 17.825886], [1.401569, 1.424701, 3.963296], [1.40133, 1.424922, 11.886132], [1.401091, 1.425143, 19.808968], [4.252426, 1.426866, 3.962143], [4.252187, 1.427087, 11.884979], [4.251948, 1.427308, 19.807815], [1.399335, 4.225355, 3.960693], [1.399096, 4.225576, 11.883529], [1.398857, 4.225797, 19.806365], [4.250191, 4.227521, 3.95954], [4.249952, 4.227742, 11.882376], [4.249713, 4.227963, 19.805212], [5.651144, 5.649878, 5.942401], [5.650905, 5.650099, 13.865237], [2.826717, 2.827594, 5.942622], [2.826478, 2.827815, 13.865458], [2.826239, 2.828036, 21.788294], [0.0, -0.0, -0.0], [5.651761, 0.000221, 7.922836], [5.651522, 0.000442, 15.845672], [2.825761, 2.826221, 7.922836], [2.825522, 2.826442, 15.845672], [5.65188, 0.000111, 3.961418], [5.651641, 0.000332, 11.884254], [5.651402, 0.000553, 19.80709], [2.82588, 2.826111, 3.961418], [2.825641, 2.826332, 11.884254], [2.825402, 2.826553, 19.80709], [2.825846, 5.651724, 1.983864], [2.825607, 5.651945, 9.9067], [2.825368, 5.652166, 17.829536], [0.000564, 2.825628, 1.98567], [0.000325, 2.825849, 9.908506], [8.6e-05, 2.82607, 17.831342], [2.825915, 0.000497, 5.938972], [2.825676, 0.000718, 13.861808], [5.651197, 2.826593, 5.937167], [5.650958, 2.826814, 13.860003], [5.650719, 2.827035, 21.782839], [1.412305, 1.413683, 23.466008], [1.412305, 1.413683, 31.194395], [1.412305, 1.413683, 38.922782], [4.238305, 1.413533, 23.973784], [4.238305, 1.413533, 31.702171], [4.238305, 1.413533, 39.430558], [4.238962, 1.412925, 0.253888], [1.412381, 4.239683, 23.466008], [1.412381, 4.239683, 31.194395], [1.412381, 4.239683, 38.922782], [4.238381, 4.239533, 23.973784], [4.238381, 4.239533, 31.702171], [4.238381, 4.239533, 39.430558], [4.239038, 4.238925, 0.253888], [0.369674, 0.000459, 25.651993], [0.369674, 0.000459, 33.38038], [0.369674, 5.652459, 41.108767], [2.455012, 2.826459, 25.651993], [2.455012, 2.826459, 33.38038], [2.455012, 2.826459, 41.108767], [1.412305, 1.413683, 27.837977], [1.412305, 1.413683, 35.566364], [1.412305, 1.413683, 43.294751], [4.238305, 1.413533, 27.330202], [4.238305, 1.413533, 35.058589], [4.238305, 1.413533, 42.786976], [1.412381, 4.239683, 27.837977], [1.412381, 4.239683, 35.566364], [1.412381, 4.239683, 43.294751], [4.238381, 4.239533, 27.330202], [4.238381, 4.239533, 35.058589], [4.238381, 4.239533, 42.786976], [5.281012, 0.000757, 21.787799], [5.281012, 0.000757, 29.516186], [5.281012, 0.000757, 37.244573], [5.281012, 0.000757, 44.97296], [3.195674, 2.826757, 29.516186], [3.195674, 2.826757, 37.244573], [3.195674, 2.826757, 44.97296], [5.651343, 0.000608, 23.719896], [5.651343, 0.000608, 31.448283], [5.651343, 0.000608, 39.17667], [2.825343, 2.826608, 23.719896], [2.825343, 2.826608, 31.448283], [2.825343, 2.826608, 39.17667], [2.826, 2.826, 0.0], [5.651343, 0.000608, 27.584089], [5.651343, 0.000608, 35.312476], [5.651343, 0.000608, 43.040863], [2.825343, 2.826608, 27.584089], [2.825343, 2.826608, 35.312476], [2.825343, 2.826608, 43.040863], [2.861499, 0.000918, 25.651993], [2.861499, 0.000918, 33.38038], [2.861499, 0.000918, 41.108767], [5.615187, 2.826918, 25.651993], [5.615187, 2.826918, 33.38038], [5.615187, 2.826918, 41.108767], [2.789187, 0.000298, 21.787799], [2.789187, 5.652298, 29.516186], [2.789187, 5.652298, 37.244573], [2.789187, 5.652298, 44.97296], [0.035499, 2.826298, 29.516186], [0.035499, 2.826298, 37.244573], [0.035499, 2.826298, 44.97296]]}, "structure_after_relaxing_A": {"symbols": ["O", "O", "O", "O", "O", "O", "O", "O", "O", "O", "O", "O", "O", "O", "O", "O", "O", "O", "O", "O", "O", "O", "O", "O", "O", "O", "O", "O", "O", "O", "O", "O", "O", "Ta", "Ta", "Ta", "Nb", "Nb", "Nb", "Nb", "Nb", "Nb", "Nb", "Nb", "K", "K", "K", "Na", "Na", "Na", "K", "K", "Na", "Na", "Na", "O", "O", "O", "O", "O", "O", "O", "O", "O", "O", "O", "O", "O", "O", "O", "O", "O", "O", "O", "O", "O", "O", "O", "O", "O", "O", "O", "O", "O", "O", "O", "O", "O", "O", "O", "O", "O", "O", "O", "Ta", "Ta", "Ta", "Ta", "Ta", "Ta", "Ta", "Ta", "Ta", "Ta", "Ta", "Ta", "Ta", "Na", "Na", "Na", "Na", "Na", "Na", "Na", "Na", "Na", "Na", "Na", "Na", "Na"], "cell": [[5.652, 0.0, 0.0], [0.0, 5.652, 0.0], [-0.000657, 0.000608, 46.905057]], "positions": [[1.369519, 1.453617, 46.761412], [1.400047, 1.423174, 7.920962], [1.367827, 1.433078, 15.795965], [4.252717, 1.424417, 7.922078], [4.218005, 1.412821, 15.859285], [1.469894, 4.286636, -0.118261], [1.398805, 4.228025, 7.923595], [1.375681, 4.232376, 15.841044], [4.251475, 4.229268, 7.92471], [4.232718, 4.220922, 15.888962], [0.087889, 0.027587, 1.980122], [0.000378, 0.002564, 9.903271], [0.057302, 0.066349, 17.839135], [2.638094, 2.805526, 1.993178], [2.824804, 2.824848, 9.90305], [2.667858, 2.7832, 17.825493], [1.357987, 1.435296, 4.026894], [1.40133, 1.424922, 11.886132], [1.248152, 1.547597, 19.964543], [4.209858, 1.414981, 3.9264], [4.252187, 1.427087, 11.884979], [4.068616, 1.240868, 19.801397], [1.372008, 4.234446, 4.001127], [1.399096, 4.225576, 11.883529], [1.556988, 4.391629, 19.911746], [4.225696, 4.219178, 3.907235], [4.249952, 4.227742, 11.882376], [4.431397, 4.021765, 19.600143], [5.614677, 5.641822, 5.947943], [5.650905, 5.650099, 13.865237], [2.805203, 2.832955, 5.937288], [2.826478, 2.827815, 13.865458], [3.024463, 2.923285, 21.756679], [0.104413, 0.011749, 0.004366], [5.651761, 0.000221, 7.922836], [5.755941, 0.003488, 15.851749], [2.825761, 2.826221, 7.922836], [2.927885, 2.817033, 15.853729], [5.794606, 0.004514, 3.968449], [5.651641, 0.000332, 11.884254], [5.825355, 0.018494, 19.82633], [2.965189, 2.823534, 3.957304], [2.825641, 2.826332, 11.884254], [3.043084, 2.804687, 19.791599], [2.888834, 5.642693, 1.994181], [2.825607, 5.651945, 9.9067], [2.90019, 5.62147, 17.810719], [0.181697, 2.840315, 2.001703], [0.000325, 2.825849, 9.908506], [0.227176, 2.831937, 17.806078], [2.86466, -0.001011, 5.949144], [2.825676, 0.000718, 13.861808], [5.807087, 2.83412, 5.968331], [5.650958, 2.826814, 13.860003], [5.900247, 2.960538, 21.722057], [1.380392, 1.427577, 23.414677], [1.412305, 1.413683, 31.194395], [1.371522, 1.450513, 38.922162], [4.200905, 1.366146, 23.82771], [4.238305, 1.413533, 31.702171], [4.193466, 1.381901, 39.426807], [4.203315, 1.364866, 0.108214], [1.432156, 4.251642, 23.561348], [1.412381, 4.239683, 31.194395], [1.436886, 4.277353, 38.928141], [4.256841, 4.199932, 23.968571], [4.238381, 4.239533, 31.702171], [4.266632, 4.205254, 39.428093], [4.32082, 4.156338, 0.18084], [0.297198, 0.058898, 25.634922], [0.369674, 0.000459, 33.38038], [0.313445, 5.688815, 41.107805], [2.478495, 2.717921, 25.634346], [2.455012, 2.826459, 33.38038], [2.456352, 2.848642, 41.10967], [1.459536, 1.355873, 27.853434], [1.412305, 1.413683, 35.566364], [1.302912, 1.522607, 43.274589], [4.288191, 1.463964, 27.359383], [4.238305, 1.413533, 35.058589], [4.132944, 1.317307, 42.844294], [1.352666, 4.182533, 27.77102], [1.412381, 4.239683, 35.566364], [1.517261, 4.355395, 43.250194], [4.178562, 4.285849, 27.302086], [4.238381, 4.239533, 35.058589], [4.334288, 4.140588, 42.80248], [5.376609, -0.158165, 21.744905], [5.282785, -0.017976, 29.509723], [5.281012, 0.000757, 37.244573], [5.348964, -0.069125, 44.983346], [3.171118, 2.852104, 29.508452], [3.195674, 2.826757, 37.244573], [3.056978, 2.843329, 44.973846], [5.775187, 0.030885, 23.672501], [5.651343, 0.000608, 31.448283], [5.759315, -0.001727, 39.156451], [2.93849, 2.852032, 23.718645], [2.825343, 2.826608, 31.448283], [2.935342, 2.815437, 39.197403], [2.962442, 2.828068, 0.030668], [5.766331, 0.02254, 27.594029], [5.651343, 0.000608, 35.312476], [5.789291, 0.021597, 43.065459], [2.942598, 2.8466, 27.55125], [2.825343, 2.826608, 35.312476], [2.952008, 2.828771, 43.017969], [2.991025, 0.073059, 25.629489], [2.861499, 0.000918, 33.38038], [2.985384, -0.062601, 41.118254], [5.73894, 2.889702, 25.642265], [5.615187, 2.826918, 33.38038], [5.725158, 2.80147, 41.111016], [2.971373, 0.010107, 21.77696], [2.843437, 5.651299, 29.525998], [2.789187, 5.652298, 37.244573], [2.938292, 5.687999, 44.96951], [0.088033, 2.83182, 29.514358], [0.035499, 2.826298, 37.244573], [0.185908, 2.921124, 45.01199]]}}, "run_times": ["r²SCAN relaxation of a strained layer in the DFT code, 4 runs (20 atoms): 23 to 49 s each on 16 vCPUs (AMD EPYC).", "r²SCAN bands and permittivity of a strained layer in the DFT code, 2 runs (20 atoms): 67 to 136 s each on 16 vCPUs (AMD EPYC).", "r²SCAN, HSE06, dielectric-dependent hybrid and spin–orbit levels of a strained layer in the DFT code, 2 runs (20 atoms): 173 to 198 s each on 16 vCPUs (AMD EPYC).", "r²SCAN relaxation of the superlattice (120 atoms): 393 s on 16 vCPUs (AMD EPYC)."]}